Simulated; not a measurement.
{"series": "Ru(CO)5* → Ru(CO)4* + CO* on Ru(0001)", "what_changes": "the layer that covers the face", "about": "These values are gathered from the members' own records, and the series may have further members that aren't given here. A pair of members is compared in the methods that have both. The methods disagree on it if two put it in opposite orders, each by more than any stated margin, and it's otherwise too close to tell if one is within that margin. Signs are counted likewise. A percentage is null where the mean size is within the margin. Agreement between methods doesn't show that they're right.", "quantities": [{"quantity": "the top above the free molecule, in eV", "methods_and_checks": ["Plane-wave PAW DFT. rev-vdW-DF2 made the structures and vibrations, from starts that learned potentials proposed, and r²SCAN+rVV10, optB88-vdW and RPBE are single points on those structures. optB88-vdW is close kin to rev-vdW-DF2, so their agreement shows little. RPBE has no dispersion, so it binds large fragments too weakly, to the slab and to each other. A star marks what is adsorbed. Energies are electronic, with no zero-point energy unless they say so. PET-MAD ran with D3 dispersion. A covered cell keeps its whole layer, and no barrier to getting through that is counted. Against 15 barriers of small molecules on Ru, Rh, Ir and NiAl, derived from measurements (three are those of functionals that match molecular beams, one of them RPBE), the mean absolute error was 0.41 eV (46% of the mean size) in rev-vdW-DF2, 0.50 (55%) in r²SCAN+rVV10, 0.35 (39%) in optB88-vdW and 0.16 (18%) in RPBE. On average rev-vdW-DF2 put the 7 from the gas 0.56 eV (77%) too low, the 5 splittings on the surface 0.29 eV (31%) too low and the 3 recombinations 0.28 eV (22%) too high. In rev-vdW-DF2, 29 differences between them of over 0.2 eV (0.87 on average) were 58% off, and 86% had the right sign. So rev-vdW-DF2 missed our pass mark (0.2 eV and 25%, with differences under 50% off and 85% right in sign). RPBE met it. Trends between faces are barely tested. No measured case had a halogen, a precursor or a large ligand, or was on Mo or a silicide. That check is of clean faces. Among spectators only two values were checked, water's binding among O on Ru and CO's barrier to burning among O on Rh (with 0.44 of a layer, against the measured 0.5), and the mean absolute error was 0.18 eV (20% of the mean size) in rev-vdW-DF2, 0.33 (37%) in r²SCAN+rVV10, 0.18 (21%) in optB88-vdW and 0.27 (30%) in RPBE. These are too few for a pass."], "members": [{"member": "none", "rev-vdW-DF2": -4.51, "r²SCAN+rVV10": -5.23, "optB88-vdW": -4.31, "RPBE": -2.24}, {"member": "CO*, 6 in the cell, or 3.8 a nm²", "note": "The saddle's mode hardly changes the reacting Ru–O distance, so it's mainly another motion, such as a turn, a slide or an approach to the slab. Its own record lists doubts.", "rev-vdW-DF2": -4.21, "r²SCAN+rVV10": -4.83, "optB88-vdW": -4.05, "RPBE": -1.59}, {"member": "O*, 8 in the cell, or 5.0 a nm²", "note": "Its own record lists doubts.", "rev-vdW-DF2": -3.66, "r²SCAN+rVV10": -4.34, "optB88-vdW": -3.41, "RPBE": -1.17}, {"member": "CO*, 12 in the cell, or 7.5 a nm²", "note": "Its own record lists doubts.", "rev-vdW-DF2": -3.28, "r²SCAN+rVV10": -3.77, "optB88-vdW": -3.04, "RPBE": 0.16}, {"member": "H*, 12 in the cell, or 7.5 a nm²", "note": "The Ru–O distance is already 2.40 Å in the minimum before this saddle, which is past what counts as a bond. Its own record lists doubts.", "rev-vdW-DF2": -4.15, "r²SCAN+rVV10": -4.84, "optB88-vdW": -3.94, "RPBE": -1.77}, {"member": "NH*, 12 in the cell, or 7.5 a nm²", "note": "Its own record lists doubts. ", "rev-vdW-DF2": -4.31, "r²SCAN+rVV10": -4.9, "optB88-vdW": -4.14, "RPBE": -1.67}, {"member": "H*, 16 in the cell, or 10.1 a nm²", "note": "Its own record lists doubts.", "r²SCAN+rVV10": -4.27, "optB88-vdW": -3.62, "RPBE": -1.63}, {"member": "O*, 16 in the cell, or 10.1 a nm²", "note": "Its own record lists doubts.", "rev-vdW-DF2": -2.16, "r²SCAN+rVV10": -2.8, "optB88-vdW": -2.16, "RPBE": 0.11}]}]}